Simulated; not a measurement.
{"material": "amorphous SiO₂/largely crystalline HfO₂ with an oxide layer of 75% V and 25% Tc", "family": "dipole layers between amorphous silica and largely crystalline hafnia", "design": {"dopant": "Tc", "codopant": "V", "share": 75}, "added_cations_1e14_per_cm2": {"Tc": 1.81, "V": 5.44}, "method": "Learned potentials made this structure. NEP89 quenched the two films, and PET-MAD relaxed them, and then, with every mass set to 25 u, melted the middle of the stack at 5000 K, held it at 3200 K for 4.5 ps, cooled it to 1400 K in 9 ps and then to 100 K, and relaxed it. r²SCAN at 500 eV (PAW, Γ point, dipole correction) then relaxed it for up to 12 steps, towards 0.12 eV/Å. Atoms tagged 0 stayed where the potentials put them, and those tagged 2 moved as one body. The undoped stacks' and crystalline oxides' values were calculated beforehand in the DFT code, with the same PAW files. A threshold shift is the vacuum step of a blank, which is the same stack with a layer of HfO₂, less this stack's. In trials with Tc alone, no chain of bonds joined the silica to the hafnia in 8 of 11 cells. The shift of such a cell is that of two separate faces with the oxide between them, and not of a bonded gate stack.", "check_against_measurements": "This method missed its check: for six elements, differences between mean shifts were 0.32 V off, where 0.25 was allowed and predicting no change gives 0.44. That supports a large change's direction, and not its size. The other quantities are unchecked. No measured shift was compared for Tc. No measured shift was compared for V.", "limits": "There is no silicon channel, gate metal or fixed charge, and the layer was put at the interface by hand. The potentials have no explicit long-range electrostatics. PET-MAD's energies favour large dipoles more than r²SCAN's do, so it probably exaggerates differences between layers. The slab's free faces can set its gap. The melt's height is fixed by an assumed volume for each oxide, which the added thickness mostly repeats.", "note": "This is one small glass. Its step scatters from glass to glass by 0.6 to 1.2 V, depending on the layer, so only the mean of many is a prediction. A state's shares are as the DFT code divides it among the atoms, and another division would give other shares.", "zero_of_the_shifts": "The blank only adds HfO₂ to HfO₂, which should shift nothing, yet its vacuum step lies 0.26 ± 0.05 V from that of the stack with no layer, for an unknown cause. So the zero of these shifts is unsure by about that much, and those from the blank were mostly more negative than the measured ones. This layer's mean shift is negative from the blank and positive from the stack with no layer, so the calculation doesn't show which way it moves a threshold.", "r2SCAN": {"vacuum_step_hafnia_less_silica_eV": -0.386, "slab_gap_eV": 0.852, "highest_filled_state_shares": {"O": 0.94, "Si": 0.0, "Hf": 0.05, "V": 0.01, "Tc": 0.0}, "lowest_empty_state_shares": {"O": 0.47, "Si": 0.0, "Hf": 0.03, "V": 0.01, "Tc": 0.49}, "threshold_shift_V": -1.542, "largest_force_left_eV_per_angstrom": 0.118, "dopants": {"Tc": {"effective_coordination_number": 4.13, "oxygen_bond_angstrom": 1.738, "share_of_its_oxygens_on_Si": 0.0, "share_of_its_oxygens_on_Hf": 0.67}, "V": {"effective_coordination_number": 3.83, "oxygen_bond_angstrom": 1.712, "share_of_its_oxygens_on_Si": 0.17, "share_of_its_oxygens_on_Hf": 0.79}}, "Si_O_Si_bridges": 46, "oxygens_on_one_Si": 5, "O_O_bonds": 0}, "structure_from_the_learned_potentials": {"cell_angstrom": [10.5, 10.5, 30.0], "elements": "O O O O Si O O Si Si Si O O Si O O O O Si Si O O O O O Si Si O Si O O O O O Si Si Si O Si Si Si Si O O O O O O Si O O O O O O O O O O Si Si Si O O Si O O Si O O O Si O O O O O Hf O O Hf O O O O Hf O O O O O O O Hf O Hf O Hf O O Hf O O Hf Hf Hf Hf O Hf Hf O O Hf O O Hf O O O O O O Hf Hf O Hf O O O O O Hf Hf Hf O O Hf O Hf O O Hf O O O O V V O V Tc O O O O O V O Tc V O O O O O V O O O O O O O O O", "tags": "101101000001100010010001011001010111111110001101100101011110111010010001211112222122122111112211122211121112211212122121211121121212222212211222111111111111111111111111111111", "positions_angstrom": [[2.165, 6.967, 10.376], [8.428, 9.501, 7.146], [1.206, 2.506, 9.364], [1.186, 5.992, 12.495], [6.46, 1.243, 5.67], [8.229, 7.956, 12.128], [7.334, 5.438, 5.387], [0.918, 10.482, 6.184], [5.293, 10.36, 7.915], [8.407, 6.592, 5.845], [3.147, 2.494, 5.753], [9.047, 5.544, 12.427], [7.005, 8.005, 11.043], [2.041, 4.934, 5.723], [6.105, 4.55, 7.637], [6.341, 0.931, 7.262], [5.101, 10.347, 9.489], [0.314, 2.493, 7.997], [7.405, 8.448, 7.842], [1.693, 9.996, 9.726], [0.814, 1.424, 6.907], [8.409, 8.034, 5.015], [5.873, 8.886, 7.453], [4.715, 5.238, 9.807], [0.693, 5.272, 6.591], [5.008, 10.313, 11.095], [5.377, 1.308, 11.618], [3.574, 0.929, 5.798], [9.287, 2.164, 8.39], [5.235, 2.698, 9.343], [3.861, 0.274, 7.274], [3.533, 9.922, 11.6], [2.281, 0.068, 5.286], [0.38, 9.485, 8.926], [1.965, 7.379, 11.972], [10.435, 5.177, 11.744], [7.046, 6.455, 14.062], [0.881, 6.635, 9.355], [9.01, 1.363, 9.765], [8.437, 6.814, 13.273], [1.954, 10.112, 11.314], [7.872, 6.982, 7.338], [10.147, 10.115, 5.236], [5.003, 0.852, 5.0], [6.022, 9.168, 11.591], [10.482, 7.97, 9.317], [0.218, 3.897, 7.256], [6.148, 2.362, 10.649], [1.43, 1.021, 11.838], [9.927, 5.966, 5.82], [1.153, 6.205, 7.819], [6.306, 6.547, 11.274], [7.592, 0.254, 5.01], [1.208, 8.817, 11.999], [3.555, 4.084, 7.764], [7.455, 1.53, 10.162], [4.225, 5.099, 12.352], [6.354, 3.825, 11.365], [0.968, 2.375, 11.014], [6.264, 4.364, 6.005], [5.432, 5.195, 11.259], [9.607, 10.369, 9.432], [10.497, 5.509, 10.161], [4.898, 4.13, 8.677], [9.83, 2.012, 10.972], [6.743, 2.852, 5.555], [3.355, 4.049, 6.138], [0.599, 3.722, 12.036], [0.94, 9.397, 7.388], [4.732, 4.597, 5.45], [8.635, 9.6, 5.537], [7.426, 8.323, 9.498], [4.552, 9.539, 23.185], [4.593, 7.015, 15.55], [9.502, 7.24, 14.423], [3.014, 7.475, 13.189], [4.216, 0.55, 19.314], [7.321, 0.793, 24.944], [2.023, 9.538, 22.978], [0.781, 2.54, 24.567], [7.321, 7.795, 24.956], [1.862, 6.461, 16.335], [7.321, 4.288, 24.95], [4.878, 4.294, 24.993], [7.584, 9.429, 17.232], [4.878, 7.788, 24.996], [4.557, 2.542, 23.179], [8.571, 8.098, 21.373], [7.701, 8.807, 19.135], [2.699, 9.786, 19.282], [0.249, 6.144, 19.387], [0.676, 1.161, 20.653], [6.026, 2.54, 24.573], [9.8, 9.539, 23.187], [7.439, 2.416, 20.814], [8.681, 0.416, 18.037], [2.098, 2.677, 20.936], [4.879, 0.792, 24.996], [7.272, 6.048, 22.995], [6.025, 9.539, 24.576], [3.17, 4.368, 21.362], [3.353, 7.532, 21.235], [9.627, 4.44, 19.617], [0.776, 6.04, 24.569], [7.029, 9.562, 20.903], [9.529, 7.762, 19.7], [8.354, 0.632, 21.313], [3.438, 7.79, 23.464], [6.021, 6.041, 24.576], [0.706, 4.181, 20.874], [8.972, 4.322, 14.724], [8.685, 7.792, 23.478], [8.86, 9.685, 15.514], [7.271, 9.541, 22.991], [1.786, 6.022, 20.842], [4.555, 6.042, 23.176], [10.134, 4.294, 24.998], [5.966, 0.939, 20.428], [2.074, 7.793, 24.942], [3.222, 0.819, 21.303], [9.801, 6.043, 23.183], [6.711, 5.211, 18.403], [2.166, 2.426, 17.314], [9.15, 2.403, 19.535], [3.441, 4.291, 23.461], [3.617, 0.977, 17.143], [3.024, 2.32, 19.148], [2.028, 2.542, 22.978], [6.02, 7.715, 21.531], [2.075, 4.287, 24.935], [1.546, 9.783, 20.839], [3.443, 0.79, 23.462], [8.689, 4.292, 23.476], [10.134, 0.791, 24.996], [9.804, 2.544, 23.184], [0.78, 9.538, 24.568], [8.283, 6.008, 19.266], [8.692, 0.791, 23.473], [2.074, 0.788, 24.932], [5.144, 9.158, 19.755], [2.782, 7.82, 15.111], [2.025, 6.046, 22.983], [10.132, 7.788, 25.0], [7.277, 2.546, 22.989], [0.804, 7.862, 21.006], [4.888, 7.576, 20.374], [2.136, 5.3, 17.612], [8.817, 4.147, 17.488], [9.978, 0.862, 19.073], [9.274, 3.278, 15.996], [5.793, 0.101, 17.652], [3.63, 9.658, 15.275], [0.999, 4.035, 18.113], [3.203, 4.168, 16.919], [0.665, 1.224, 17.948], [9.925, 8.425, 15.698], [8.514, 4.126, 21.302], [4.922, 0.205, 15.93], [6.196, 6.464, 15.631], [5.351, 6.346, 19.246], [6.986, 7.349, 16.827], [5.226, 1.526, 14.98], [6.185, 4.952, 16.38], [6.231, 9.567, 15.556], [2.642, 4.229, 12.498], [8.251, 1.965, 15.792], [2.69, 3.073, 11.267], [2.654, 3.511, 13.906], [0.458, 2.787, 15.881], [10.337, 9.658, 19.555], [6.578, 3.552, 19.347], [2.806, 5.97, 18.99], [1.044, 8.869, 15.395], [9.535, 8.054, 17.32]]}, "structure_after_r2SCAN": {"cell_angstrom": [10.5, 10.5, 30.0], "elements": "O O O O Si O O Si Si Si O O Si O O O O Si Si O O O O O Si Si O Si O O O O O Si Si Si O Si Si Si Si O O O O O O Si O O O O O O O O O O Si Si Si O O Si O O Si O O O Si O O O O O Hf O O Hf O O O O Hf O O O O O O O Hf O Hf O Hf O O Hf O O Hf Hf Hf Hf O Hf Hf O O Hf O O Hf O O O O O O Hf Hf O Hf O O O O O Hf Hf Hf O O Hf O Hf O O Hf O O O O V V O V Tc O O O O O V O Tc V O O O O O V O O O O O O O O O", "tags": "101101000001100010010001011001010111111110001101100101011110111010010001211112222122122111112211122211121112211212122121211121121212222212211222111111111111111111111111111111", "positions_angstrom": [[2.344, 7.009, 10.265], [8.428, 9.501, 7.146], [1.224, 2.494, 9.359], [1.543, 5.924, 12.422], [6.46, 1.243, 5.67], [8.424, 8.114, 11.944], [7.334, 5.438, 5.387], [0.918, 10.482, 6.184], [5.293, 10.36, 7.915], [8.407, 6.592, 5.845], [3.147, 2.494, 5.753], [9.346, 5.724, 12.318], [7.088, 8.041, 11.021], [2.041, 4.934, 5.723], [6.105, 4.55, 7.637], [6.341, 0.931, 7.262], [5.137, 10.357, 9.49], [0.314, 2.493, 7.997], [7.405, 8.448, 7.842], [1.746, 9.984, 9.726], [0.814, 1.424, 6.907], [8.409, 8.034, 5.015], [5.873, 8.886, 7.453], [4.799, 5.256, 9.808], [0.693, 5.272, 6.591], [5.082, 10.335, 11.095], [5.464, 1.324, 11.617], [3.574, 0.929, 5.798], [9.287, 2.164, 8.39], [5.25, 2.704, 9.351], [3.861, 0.274, 7.274], [3.603, 9.979, 11.6], [2.281, 0.068, 5.286], [0.426, 9.471, 8.94], [2.245, 7.354, 11.876], [10.71, 5.17, 11.738], [7.537, 6.688, 13.964], [1.002, 6.647, 9.346], [9.047, 1.349, 9.763], [8.86, 7.067, 13.1], [2.023, 10.094, 11.312], [7.872, 6.982, 7.338], [10.147, 10.115, 5.236], [5.003, 0.852, 5.0], [6.072, 9.166, 11.598], [10.559, 7.954, 9.364], [0.218, 3.897, 7.256], [6.217, 2.364, 10.619], [1.452, 0.99, 11.831], [9.927, 5.966, 5.82], [1.153, 6.205, 7.819], [6.445, 6.558, 11.286], [7.592, 0.254, 5.01], [1.384, 8.735, 11.989], [3.555, 4.084, 7.764], [7.49, 1.491, 10.133], [4.408, 5.031, 12.348], [6.509, 3.832, 11.289], [1.002, 2.344, 11.008], [6.264, 4.364, 6.005], [5.584, 5.196, 11.228], [9.658, 10.362, 9.434], [10.763, 5.439, 10.151], [4.898, 4.13, 8.677], [9.86, 2.019, 10.967], [6.743, 2.852, 5.555], [3.355, 4.049, 6.138], [0.724, 3.673, 12.068], [0.94, 9.397, 7.388], [4.732, 4.597, 5.45], [8.635, 9.6, 5.537], [7.443, 8.356, 9.474], [5.552, 9.768, 22.803], [5.21, 7.34, 15.467], [10.032, 7.592, 14.074], [3.432, 7.493, 12.95], [5.154, 0.803, 18.977], [8.321, 1.022, 24.563], [3.023, 9.766, 22.597], [1.781, 2.768, 24.185], [8.32, 8.024, 24.574], [2.513, 6.829, 16.131], [8.32, 4.517, 24.569], [5.877, 4.522, 24.611], [8.357, 9.917, 16.938], [5.877, 8.016, 24.614], [5.556, 2.77, 22.798], [9.56, 8.317, 20.962], [8.699, 9.096, 18.738], [3.668, 10.002, 18.924], [1.313, 6.354, 18.815], [1.648, 1.373, 20.319], [7.026, 2.769, 24.192], [10.799, 9.768, 22.806], [8.42, 2.619, 20.484], [9.583, 0.78, 17.701], [3.072, 2.922, 20.558], [5.879, 1.021, 24.614], [8.272, 6.277, 22.614], [7.024, 9.768, 24.195], [4.161, 4.592, 20.961], [4.302, 7.813, 20.859], [10.627, 4.644, 19.264], [1.776, 6.269, 24.188], [8.014, 9.783, 20.538], [10.475, 7.976, 19.275], [9.363, 0.839, 20.913], [4.438, 8.018, 23.082], [7.02, 6.269, 24.195], [1.684, 4.469, 20.542], [10.066, 4.759, 14.583], [9.685, 8.02, 23.096], [9.644, 10.043, 15.281], [8.27, 9.77, 22.61], [2.78, 6.258, 20.486], [5.555, 6.27, 22.795], [11.133, 4.522, 24.616], [6.937, 1.103, 20.091], [3.074, 8.022, 24.561], [4.206, 1.074, 20.909], [10.801, 6.272, 22.802], [7.642, 5.346, 18.235], [2.988, 2.741, 16.938], [10.145, 2.653, 19.218], [4.441, 4.52, 23.08], [4.392, 1.207, 16.697], [3.963, 2.57, 18.733], [3.027, 2.771, 22.597], [6.973, 8.0, 21.181], [3.074, 4.515, 24.554], [2.502, 9.985, 20.47], [4.443, 1.019, 23.08], [9.689, 4.521, 23.094], [11.134, 1.02, 24.614], [10.803, 2.772, 22.802], [1.779, 9.766, 24.187], [9.279, 6.215, 18.929], [9.691, 1.02, 23.092], [3.074, 1.016, 24.551], [6.131, 9.36, 19.284], [3.45, 8.078, 14.823], [3.025, 6.275, 22.601], [11.132, 8.017, 24.618], [8.276, 2.774, 22.608], [1.747, 8.044, 20.579], [5.844, 7.844, 20.016], [2.776, 5.663, 17.399], [9.527, 4.271, 17.235], [10.943, 1.085, 18.771], [9.987, 3.501, 15.697], [6.585, 0.5, 17.24], [4.442, 9.909, 14.769], [1.776, 4.146, 17.846], [3.784, 4.541, 16.523], [1.648, 1.382, 17.671], [10.652, 8.717, 15.338], [9.477, 4.351, 20.929], [5.627, 0.53, 15.475], [6.827, 6.821, 15.555], [6.294, 6.549, 18.981], [7.698, 7.883, 16.492], [5.781, 1.88, 14.519], [6.947, 5.31, 16.314], [7.072, 10.116, 15.11], [2.855, 4.138, 12.492], [8.803, 2.415, 15.214], [2.804, 3.033, 11.233], [2.923, 3.38, 13.889], [1.056, 2.761, 15.684], [11.297, 9.872, 19.165], [7.399, 3.678, 19.1], [3.781, 6.204, 18.618], [1.773, 9.175, 14.98], [10.448, 8.21, 16.914]]}, "run_times": ["melt and quench of 2 cells with the learned potential PET-MAD, 64 runs (174 atoms): 2,580 to 5,944 s each on 4 vCPUs (AMD EPYC, Intel Xeon).", "r²SCAN relaxation, 127 runs (174 atoms): 127 to 1,290 s each on 16 vCPUs (AMD EPYC, Intel Xeon).", "HSE06 single point, 4 runs (174 atoms): 1,443 to 2,003 s each on 16 vCPUs (Intel Xeon)."]}